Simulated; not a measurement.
{"formula": "La3CS2", "space_group": "Fddd", "property": "Bader charges", "method": {"name": "r²SCAN, with Bader's analysis of the density", "program": "our DFT code", "known_error": "In our tests on over 100 crystals, our DFT code's and VASP's mean charges of an element differed by 0.01 e in the median, and by about 0.3 e at most, in perchlorates, where our DFT code's match a calculation with all the electrons."}, "notes": ["A Bader charge is not an oxidation state: in a salt it's usually smaller, and in an alloy it also counts how the atoms share the space.", "Our own script averages the atoms' charges, and gives any maximum of the density on a bond between two like atoms of a non-metal or metalloid to those atoms.", "Electrons between the atoms, as in an electride, count as an atom's unless the density has a maximum there."], "structure": {"origin_choice": 2, "cell": {"a": 8.241, "b": 11.599, "c": 24.355}, "sites": [["La", "16e", 0.3473, 0.125, 0.125], ["La", "32h", 0.1124, 0.3619, 0.2139], ["C", "16g", 0.125, 0.125, 0.0408], ["S", "16g", 0.125, 0.125, 0.377], ["S", "16g", 0.125, 0.125, 0.5443]], "relaxed_in": "r²SCAN", "starting_structure": "a calculated one from the Alexandria database"}, "values": {"mean_charges_e": {"La": 1.67, "C": -2.1, "S": -1.45}, "mean_basin_volumes_Å3": {"La": 22.1, "C": 22.2, "S": 28.5}}, "ground_state": {"method": "r²SCAN", "program": "our DFT code", "energy_above_hull_meV_per_atom": 8, "magnetic_order": "none"}, "run_times": {"this_property": ["Our DFT code, r²SCAN single point with Bader charges (24 atoms, 144 k-points): 22 s on 16 vCPUs (AMD EPYC)."]}}